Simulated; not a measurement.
{"material": "HfSi on AlP(001)", "family": "semiconductors under one contact", "design": {"semiconductor": "AlP", "face": "(001)", "contact": "HfSi"}, "name": "HfSi on AlP(001)", "semiconductor": "AlP", "semiconductor_face": "(001)", "contact": "HfSi", "contact_structure": "FeB type", "contact_space_group": "Pnma", "spin": "none, so any magnetic order is left out", "terminating_element": null, "segregated_element": null, "method": "Periodic cells of alternating semiconductor and contact, each with two interfaces and its own orientation of the contact, which takes the strain. The learned potential PET-MAD chose each cell's endings and arrangement. Our DFT code then relaxed all but the semiconductor's middle in r²SCAN (PAW, 480 eV). A barrier joins r²SCAN's Fermi level to the bulk's HSE06 band edges through the electrostatic potential in that middle, with spin–orbit coupling in the valence edge. It and the interface energy are means of the cell's two interfaces. The interface energy is against the bulk semiconductor and the strained contact, whose strain energy is the learned potential's, at the chemical potentials given, which are in the middle of any range that is left free, and against the pure element for any added atoms. That with no reservoir has each cell at the potentials that favour it least, of those that the two crystals allow. A relaxation has settled once its forces are under 0.12 eV/Å and the next step promises under 0.03 eV, or once they are under 0.35 eV/Å and two steps have gained under 0.03 eV.", "check_against_measurements": {"summary": "The calculated electron barriers were compared with 84 published values, for cleanly laid metals and a few silicides on 16 semiconductors, and their difference between two semiconductors under one contact was 0.42 eV off (root mean square), or 0.38 eV without two partly finished cases. Diamond, SiC, GaN and ZnO were then set aside, as their barriers had been 0.6 to 1.2 eV off in separate checks of changing the contact, and on the other eleven it was 0.30 eV off, against 0.58 eV for predicting none, with barriers that were 0.16 eV too low on average, and nearly 0.4 eV on ZnS, ZnTe and CdTe. The difference between two contacts on one III–V crystal was worse than predicting none, and so was that between two nitrides or other such compounds on Si or Ge. On Ge, counting a later comparison, six of the seven contacts that were calculated under 0.35 eV measure 0.49 to 0.60. The ordered alloys, InAs, GaSb, AlSb, AlP, BP, BAs, BeTe, CdSe, the polar faces of CdS, compound contacts on any of these but Si and Ge, hole barriers, interface energies and the effect of changing the face are unchecked.", "properties": {"electron barrier": {"bar": "missed, with an error in a change of 0.42 eV, against a bar of 0.40 and 1.50 for predicting no change, once two partly finished cases are counted", "least_change_taken_as_resolved": "0.45 eV"}}, "failed": {"a barrier's change between two contacts on one III–V crystal": "an error in a change of 0.22 eV, against a bar of 0.40 and 0.17 for predicting no change", "a barrier's change between two nitrides or other such compounds on Si or Ge": "an error in a change of 0.36 eV, against a bar of 0.40 and 0.26 for predicting no change"}}, "notes": ["with one cell, the barrier is that of the arrangement found, and another search could give a different one", "every interface is clean and at 0 K; the search lets the outer 3 to 4 Å of each crystal mix, which for a reactive metal can take up most or all of the contact, as that may be only 11 Å thick", "the search is short and can miss the lowest arrangement, and the barriers have no image lowering or band bending", "the k-mesh is shifted to leave out the zone's centre, so states at a band's very edge aren't sampled; a negative barrier means that the Fermi level lies in the band, and its size is rough", "VASP supplied the band edges' small steps from the k-mesh to the true extrema, and the spin–orbit shift"], "caution": "Some of these results are doubtful; see the notes after them.", "electron_barrier_eV": 0.26, "hole_barrier_eV": 1.99, "hse06_band_gap_eV": 2.26, "interface_energy_J_per_m2": 1.2, "interface_energy_with_no_reservoir_J_per_m2": 2.4, "values_are": "means over the cells", "cells_without_a_result": 0, "barrier_standard_error_eV": 0.22, "barrier_standard_error_is": "from the difference between a cell's two interfaces", "chemical_potentials_against_the_elements_eV": {"Al": -0.75, "P": -0.75, "Hf": -0.86, "Si": -0.86}, "cells": [{"contact_face": "(100)", "contact_strains_percent": [4.7, -3.3], "area_angstrom2": 59.9, "formula": "Al32Hf25P36Si18", "electron_barrier_eV": 0.26, "hole_barrier_eV": 1.99, "interface_energy_J_per_m2": 1.2, "rough_electron_barriers_at_the_semiconductors_upper_and_lower_faces_from_the_field_in_its_middle_eV": [0.49, 0.04], "k_mesh": [6, 2, 1], "largest_force_eV_per_angstrom": 0.1, "relaxation_settled": true, "thickest_mixed_layer_angstrom": 0.6, "contact_atoms": 43, "contact_atoms_over_3.6_angstrom_from_the_semiconductors": 27, "structure_from_the_learned_potential": {"lattice_angstrom": [[3.869, 3.869, 0.0], [-7.738, 7.738, 0.0], [-0.355, -1.144, 36.101]], "species": ["Si", "Si", "Si", "Si", "Si", "Si", "Hf", "Hf", "Hf", "Hf", "Hf", "Hf", "P", "P", "P", "P", "Hf", "Al", "Al", "Al", "Al", "P", "P", "P", "P", "Al", "Al", "Al", "Al", "P", "P", "P", "P", "Al", "Al", "Al", "Al", "P", "P", "P", "P", "Al", "Al", "Al", "Al", "P", "P", "P", "P", "Al", "Al", "Al", "Al", "P", "P", "P", "P", "Al", "Al", "Al", "Al", "P", "P", "P", "P", "Al", "Al", "Al", "Al", "P", "P", "P", "P", "Al", "Al", "Al", "Al", "P", "P", "P", "P", "Hf", "Hf", "Hf", "Hf", "Hf", "Hf", "Si", "Si", "Si", "Si", "Si", "Si", "Hf", "Hf", "Hf", "Hf", "Hf", "Hf", "Si", "Si", "Si", "Si", "Si", "Si", "Hf", "Hf", "Hf", "Hf", "Hf", "Hf"], "cartesian_positions_angstrom": [[-0.992, 6.244, -14.17], [-3.598, 8.91, -14.149], [1.52, 3.63, -14.101], [-1.231, 8.651, -13.731], [1.372, 6.057, -13.655], [-3.807, 11.233, -13.586], [-3.198, 6.702, -12.712], [-0.684, 4.019, -12.546], [-5.821, 9.15, -12.496], [-0.001, 7.356, -11.834], [-2.353, 9.91, -11.687], [2.429, 4.626, -11.696], [0.015, 2.318, -10.464], [-4.556, 10.294, -10.46], [-3.716, 5.514, -10.389], [0.115, 5.403, -10.294], [-3.975, 7.944, -9.799], [-1.791, 5.655, -8.961], [-5.768, 5.785, -8.972], [-1.858, 1.878, -8.918], [1.646, 2.121, -8.782], [-1.963, 7.663, -7.625], [-5.767, 7.779, -7.61], [-1.947, 3.813, -7.53], [1.937, 3.947, -7.388], [0.033, -0.003, -6.131], [-0.032, 3.879, -6.113], [-3.882, 3.859, -6.166], [-3.858, 7.741, -6.148], [0.0, 1.935, -4.788], [0.0, 5.804, -4.788], [-3.869, 5.804, -4.788], [-3.869, 9.673, -4.788], [-1.935, 9.673, -3.42], [1.935, 1.935, -3.42], [1.935, 5.804, -3.42], [-1.935, 5.804, -3.42], [-5.804, 7.738, -2.052], [1.935, 3.869, -2.052], [-1.935, 3.869, -2.052], [-1.935, 7.738, -2.052], [-3.869, 3.869, -0.684], [-3.869, 7.738, -0.684], [0.0, 0.0, -0.684], [0.0, 3.869, -0.684], [-3.869, 5.804, 0.684], [-3.869, 9.673, 0.684], [0.0, 1.935, 0.684], [0.0, 5.804, 0.684], [1.935, 5.804, 2.052], [-1.935, 5.804, 2.052], [-5.804, 5.804, 2.052], [1.935, 1.935, 2.052], [-1.935, 3.869, 3.42], [-1.935, 7.738, 3.42], [-5.804, 7.738, 3.42], [1.935, 3.869, 3.42], [0.0, 0.0, 4.788], [0.0, 3.869, 4.788], [-3.869, 3.869, 4.788], [-3.869, 7.738, 4.788], [0.02, 1.935, 6.179], [-0.019, 5.804, 6.179], [-3.881, 5.794, 6.15], [-3.86, 9.681, 6.153], [-1.933, 1.94, 7.511], [-1.936, 9.661, 7.521], [-1.977, 5.826, 7.533], [-5.764, 9.653, 7.538], [1.971, 3.875, 8.905], [-1.972, 3.876, 8.907], [-5.681, 7.708, 8.907], [-2.069, 7.75, 8.923], [0.101, 0.127, 10.167], [-0.098, 7.624, 10.175], [0.001, 3.902, 10.201], [-3.896, 7.725, 10.585], [0.321, 1.977, 11.582], [-0.288, 5.806, 11.638], [-4.36, 4.909, 12.187], [-3.394, 10.718, 12.25], [-2.505, 6.519, 12.975], [-5.244, 9.038, 12.996], [-0.077, 3.842, 13.178], [-3.212, 3.27, 13.986], [-0.661, 0.711, 14.03], [-5.773, 5.876, 14.082], [-3.918, 7.721, 14.914], [-1.42, 5.147, 14.999], [1.251, 2.542, 15.006], [-1.554, 7.495, 15.526], [0.969, 4.917, 15.536], [-4.168, 10.066, 15.543], [-1.016, 2.901, 16.46], [-3.604, 5.504, 16.478], [-6.168, 8.051, 16.455], [2.214, 3.551, 17.528], [-0.369, 6.135, 17.539], [-2.942, 8.712, 17.516], [0.345, 1.675, 18.433], [-2.235, 4.26, 18.439], [-4.816, 6.859, 18.448], [1.876, 5.783, 19.024], [-0.713, 8.38, 19.026], [-3.291, 10.947, 19.019], [0.009, 3.895, 19.941], [-2.594, 6.495, 19.939], [-5.168, 9.091, 19.95], [-0.646, 0.675, 21.015], [-3.206, 3.276, 20.988], [-5.801, 5.899, 21.005]]}, "structure_relaxed_in_r2scan": {"lattice_angstrom": [[3.869, 3.869, 0.0], [-7.738, 7.738, 0.0], [-0.347, -1.137, 35.993]], "species": ["Si", "Si", "Si", "Si", "Si", "Si", "Hf", "Hf", "Hf", "Hf", "Hf", "Hf", "P", "P", "P", "P", "Hf", "Al", "Al", "Al", "Al", "P", "P", "P", "P", "Al", "Al", "Al", "Al", "P", "P", "P", "P", "Al", "Al", "Al", "Al", "P", "P", "P", "P", "Al", "Al", "Al", "Al", "P", "P", "P", "P", "Al", "Al", "Al", "Al", "P", "P", "P", "P", "Al", "Al", "Al", "Al", "P", "P", "P", "P", "Al", "Al", "Al", "Al", "P", "P", "P", "P", "Al", "Al", "Al", "Al", "P", "P", "P", "P", "Hf", "Hf", "Hf", "Hf", "Hf", "Hf", "Si", "Si", "Si", "Si", "Si", "Si", "Hf", "Hf", "Hf", "Hf", "Hf", "Hf", "Si", "Si", "Si", "Si", "Si", "Si", "Hf", "Hf", "Hf", "Hf", "Hf", "Hf"], "cartesian_positions_angstrom": [[-1.02, 6.216, -14.14], [-3.6, 8.882, -14.113], [1.486, 3.609, -14.046], [-1.245, 8.615, -13.711], [1.338, 6.034, -13.62], [-3.804, 11.224, -13.568], [-3.205, 6.663, -12.712], [-0.724, 4.019, -12.52], [-5.785, 9.134, -12.479], [-0.067, 7.308, -11.796], [-2.313, 9.939, -11.701], [2.452, 4.611, -11.656], [0.019, 2.362, -10.472], [-4.501, 10.29, -10.445], [-3.716, 5.462, -10.372], [0.132, 5.373, -10.262], [-3.963, 7.907, -9.856], [-1.796, 5.684, -8.998], [-5.76, 5.81, -8.985], [-1.852, 1.902, -8.931], [1.668, 2.124, -8.818], [-1.971, 7.697, -7.628], [-5.769, 7.783, -7.599], [-1.944, 3.834, -7.538], [1.937, 3.948, -7.398], [0.03, -0.007, -6.145], [-0.032, 3.88, -6.128], [-3.887, 3.859, -6.189], [-3.86, 7.746, -6.16], [0.0, 1.935, -4.788], [0.0, 5.804, -4.788], [-3.869, 5.804, -4.788], [-3.869, 9.673, -4.788], [-1.935, 9.673, -3.42], [1.935, 1.935, -3.42], [1.935, 5.804, -3.42], [-1.935, 5.804, -3.42], [-5.804, 7.738, -2.052], [1.935, 3.869, -2.052], [-1.935, 3.869, -2.052], [-1.935, 7.738, -2.052], [-3.869, 3.869, -0.684], [-3.869, 7.738, -0.684], [0.0, 0.0, -0.684], [0.0, 3.869, -0.684], [-3.869, 5.804, 0.684], [-3.869, 9.673, 0.684], [0.0, 1.935, 0.684], [0.0, 5.804, 0.684], [1.935, 5.804, 2.052], [-1.935, 5.804, 2.052], [-5.804, 5.804, 2.052], [1.935, 1.935, 2.052], [-1.935, 3.869, 3.42], [-1.935, 7.738, 3.42], [-5.804, 7.738, 3.42], [1.935, 3.869, 3.42], [0.0, 0.0, 4.788], [0.0, 3.869, 4.788], [-3.869, 3.869, 4.788], [-3.869, 7.738, 4.788], [0.012, 1.936, 6.175], [-0.017, 5.804, 6.173], [-3.88, 5.796, 6.146], [-3.865, 9.68, 6.144], [-1.938, 1.939, 7.535], [-1.941, 9.662, 7.524], [-1.972, 5.82, 7.544], [-5.771, 9.663, 7.543], [1.966, 3.873, 8.92], [-1.976, 3.875, 8.922], [-5.7, 7.717, 8.896], [-2.056, 7.751, 8.915], [0.097, 0.124, 10.202], [-0.102, 7.649, 10.218], [-0.007, 3.896, 10.242], [-3.901, 7.727, 10.549], [0.306, 1.959, 11.616], [-0.277, 5.821, 11.635], [-4.329, 4.943, 12.207], [-3.41, 10.68, 12.25], [-2.505, 6.556, 12.988], [-5.213, 9.026, 13.016], [-0.058, 3.868, 13.18], [-3.191, 3.268, 13.996], [-0.673, 0.693, 14.039], [-5.781, 5.871, 14.119], [-3.903, 7.724, 14.924], [-1.412, 5.147, 14.996], [1.254, 2.554, 15.011], [-1.531, 7.495, 15.524], [0.969, 4.912, 15.523], [-4.172, 10.055, 15.53], [-0.995, 2.921, 16.444], [-3.568, 5.53, 16.467], [-6.15, 8.06, 16.436], [2.224, 3.563, 17.511], [-0.348, 6.137, 17.536], [-2.93, 8.728, 17.513], [0.348, 1.672, 18.398], [-2.232, 4.257, 18.414], [-4.814, 6.862, 18.422], [1.881, 5.777, 18.972], [-0.712, 8.373, 18.972], [-3.295, 10.95, 18.971], [-0.006, 3.871, 19.88], [-2.602, 6.477, 19.871], [-5.19, 9.081, 19.9], [-0.671, 0.657, 20.954], [-3.235, 3.242, 20.908], [-5.814, 5.876, 20.932]]}}], "notes_on_the_results": {"notes": ["in cell 1 the two interfaces together are rich in the semiconductor's anions, as the search could choose among a face's endings and add atoms; a real contact with fewer to draw on could have another barrier", "at electron barriers under 0.04 eV the Fermi level is inside r²SCAN's own conduction band, whose electrons may hold the barrier up", "the search could add or remove atoms at the chemical potentials given, as if from a reservoir, and the interface energy includes what that gained; had the two crystals been their only source, with pure elements left over, the same cells would give 2.40 J/m², or less if those elements reacted in turn"]}, "run_times": ["structure search with the learned potential PET-MAD (111 atoms): 483 s on 16 vCPUs (AMD EPYC).", "r²SCAN relaxation in our DFT code (111 atoms): 96 s on 16 vCPUs (AMD EPYC).", "r²SCAN single point in our DFT code (111 atoms): 557 s on 16 vCPUs (AMD EPYC)."]}